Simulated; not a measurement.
{"material": "amorphous SiO₂/largely crystalline HfO₂ with an oxide layer of 75% Sm and 25% Rb", "family": "dipole layers between amorphous silica and largely crystalline hafnia", "design": {"dopant": "Rb", "codopant": "Sm", "share": 75}, "added_cations_1e14_per_cm2": {"Rb": 1.81, "Sm": 5.44}, "method": "Learned potentials made this structure. NEP89 quenched the two films, and PET-MAD relaxed them, and then, with every mass set to 25 u, melted the middle of the stack at 5000 K, held it at 3200 K for 4.5 ps, cooled it to 1400 K in 9 ps and then to 100 K, and relaxed it. r²SCAN in our DFT code at 500 eV (PAW, Γ point, dipole correction) then relaxed it for up to 12 steps, towards 0.12 eV/Å. Atoms tagged 0 stayed where the potentials put them, and those tagged 2 moved as one body. The undoped stacks' and crystalline oxides' values were calculated beforehand in our DFT code, with the same PAW files. A threshold shift is the vacuum step of a blank, which is the same stack with a layer of HfO₂, less this stack's. The learned potential is poor for open 4f shells, so it melted Y in place of Sm, and only the DFT relaxation tells the two apart. There Sm is trivalent, with its 4f electrons held in the core, so their levels are left out of the gap.", "check_against_measurements": "This method missed its check: for six elements, differences between mean shifts were 0.32 V off, where 0.25 was allowed and predicting no change gives 0.44. That supports a large change's direction, and not its size. The other quantities are unchecked. No measured shift was compared for Rb. No measured shift was compared for Sm.", "limits": "There is no silicon channel, gate metal or fixed charge, and the layer was put at the interface by hand. The potentials have no explicit long-range electrostatics. PET-MAD's energies favour large dipoles more than r²SCAN's do, so it probably exaggerates differences between layers. The slab's free faces can set its gap. The melt's height is fixed by an assumed volume for each oxide, which the added thickness mostly repeats.", "note": "This is one small glass. Its step scatters from glass to glass by 0.6 to 1.2 V, depending on the layer, so only the mean of many is a prediction. A state's shares are as our DFT code divides it among the atoms, and another division would give other shares.", "caution": "Some of these results are doubtful; see the notes after them.", "zero_of_the_shifts": "The blank only adds HfO₂ to HfO₂, which should shift nothing, yet its vacuum step lies 0.26 ± 0.05 V from that of the stack with no layer, for an unknown cause. So the zero of these shifts is unsure by about that much, and those from the blank were mostly more negative than the measured ones.", "threshold_shift_of_all_cells_V": {"mean": -0.799, "standard_error": 0.088, "cells": 126, "mean_from_the_stack_with_no_layer": -0.53}, "r2SCAN": {"vacuum_step_hafnia_less_silica_eV": -1.995, "slab_gap_eV": 3.768, "highest_filled_state_shares": {"O": 0.95, "Si": 0.04, "Hf": 0.0, "Rb": 0.0, "Sm": 0.01}, "lowest_empty_state_shares": {"O": 0.45, "Si": 0.0, "Hf": 0.49, "Rb": 0.01, "Sm": 0.06}, "threshold_shift_V": 0.137, "largest_force_left_eV_per_angstrom": 1.524, "dopants": {"Rb": {"effective_coordination_number": 7.14, "oxygen_bond_angstrom": 2.994, "share_of_its_oxygens_on_Si": 0.62, "share_of_its_oxygens_on_Hf": 0.38}, "Sm": {"effective_coordination_number": 4.98, "oxygen_bond_angstrom": 2.317, "share_of_its_oxygens_on_Si": 0.3, "share_of_its_oxygens_on_Hf": 0.65}}, "Si_O_Si_bridges": 45, "oxygens_on_one_Si": 7, "O_O_bonds": 0}, "structure_from_the_learned_potentials": {"cell_angstrom": [10.5, 10.5, 29.0], "elements": "O O Si O Si O O O O O Si Si O O O O O O O Si O O Si O O O O O Si O O O O Si O Si O Si O O Si O O O Si O O O Si O Si Si Si Si Si O O O O O O O O O Si Si Si Si O Si O Si Hf O O O Hf Hf O O O O O O Hf Hf O O O O O O O O O O O O O O O Hf Hf O O Hf Hf O O Hf Hf O O O Hf O O Hf Hf Hf O Hf O O O O O Hf O O Hf Hf O Hf O O O O Hf Hf O O Hf Hf O Rb Sm Sm O O O O O O Sm O O Rb Sm Sm Sm O", "tags": "000100110111100000111011001101010000010101100100101111111100111110000000112212212121222121111221222222112111122221221122112121122211211112121112111111111111111111", "positions_angstrom": [[3.497, 2.172, 6.141], [4.709, 10.22, 8.468], [0.591, 2.062, 8.503], [7.375, 2.522, 8.988], [2.102, 1.363, 6.151], [1.678, 7.81, 5.043], [0.512, 2.242, 10.092], [5.316, 4.945, 12.99], [9.574, 1.588, 8.159], [8.793, 0.929, 10.509], [6.753, 3.888, 9.561], [9.308, 4.846, 11.201], [5.531, 3.579, 10.503], [1.025, 2.388, 5.485], [9.637, 4.157, 6.234], [4.038, 8.484, 5.695], [7.383, 0.137, 8.11], [5.687, 0.768, 6.301], [4.663, 8.713, 10.503], [5.066, 6.355, 12.255], [10.226, 5.709, 10.096], [10.448, 8.305, 8.776], [4.404, 1.051, 9.384], [7.923, 4.565, 10.465], [1.365, 6.654, 7.423], [8.922, 6.267, 7.854], [8.403, 7.556, 10.254], [2.356, 7.76, 9.7], [2.509, 8.99, 5.801], [8.687, 8.737, 12.59], [2.26, 10.498, 5.276], [2.898, 1.214, 9.974], [4.19, 7.248, 8.071], [8.236, 1.189, 8.978], [9.948, 6.637, 5.508], [6.011, 10.142, 7.442], [7.526, 5.428, 5.814], [3.983, 7.457, 9.71], [5.747, 3.474, 6.215], [5.629, 9.691, 12.837], [4.978, 2.168, 6.755], [9.017, 6.031, 12.316], [9.762, 3.366, 11.921], [4.911, 2.234, 8.398], [9.001, 5.64, 6.362], [4.611, 7.1, 16.7], [5.216, 6.1, 6.175], [1.629, 1.094, 7.699], [9.991, 1.72, 11.344], [0.963, 3.523, 7.862], [4.669, 9.896, 11.587], [9.502, 6.948, 9.212], [5.899, 10.487, 14.239], [2.408, 1.19, 11.57], [8.101, 7.358, 11.867], [4.452, 6.243, 10.673], [3.98, 7.186, 13.117], [9.15, 0.997, 13.011], [6.573, 4.87, 8.268], [2.074, 9.091, 7.353], [7.476, 10.032, 14.595], [5.235, 0.767, 10.798], [9.875, 9.601, 14.82], [0.83, 0.93, 12.032], [8.823, 10.016, 13.624], [6.244, 4.941, 6.661], [4.938, 7.596, 6.703], [1.471, 7.997, 8.349], [6.199, 8.6, 6.975], [1.042, 6.544, 5.824], [1.518, 5.007, 5.541], [0.704, 3.779, 6.26], [9.8, 9.693, 19.634], [5.753, 1.561, 14.024], [6.345, 6.599, 22.142], [9.845, 4.076, 21.952], [6.52, 3.965, 19.718], [8.095, 5.483, 22.434], [8.091, 9.362, 23.888], [2.772, 7.227, 19.448], [6.345, 4.074, 21.95], [9.932, 7.02, 17.091], [2.844, 6.598, 22.144], [8.533, 3.034, 19.291], [4.594, 5.484, 22.434], [1.093, 0.236, 22.42], [8.098, 6.924, 23.954], [6.364, 2.415, 18.376], [9.844, 1.355, 22.134], [0.949, 8.701, 18.577], [8.923, 7.957, 19.566], [1.354, 2.659, 19.815], [4.568, 5.068, 20.262], [4.592, 9.363, 23.892], [4.594, 6.923, 23.957], [0.862, 5.506, 20.27], [6.342, 9.326, 21.938], [4.593, 4.11, 23.903], [9.845, 6.601, 22.132], [4.592, 1.668, 23.949], [9.845, 9.329, 21.936], [6.345, 8.073, 23.525], [4.109, 6.096, 18.413], [4.436, 10.391, 20.281], [2.844, 9.324, 21.938], [7.182, 7.084, 19.116], [10.286, 3.801, 19.828], [2.23, 6.019, 17.24], [8.064, 0.3, 20.212], [1.093, 5.484, 22.433], [9.845, 8.071, 23.519], [1.095, 4.11, 23.905], [1.094, 1.667, 23.951], [4.962, 2.454, 20.322], [2.844, 8.072, 23.525], [2.843, 1.35, 22.133], [3.149, 10.28, 12.066], [5.197, 9.004, 17.244], [9.844, 2.817, 23.532], [6.344, 2.816, 23.53], [3.368, 9.748, 17.876], [1.987, 3.872, 16.562], [8.093, 4.109, 23.906], [8.335, 6.637, 15.049], [2.842, 4.074, 21.949], [6.253, 5.368, 18.266], [6.438, 10.438, 17.957], [4.592, 0.234, 22.418], [1.089, 6.922, 23.954], [6.344, 1.351, 22.136], [8.748, 8.179, 16.031], [3.239, 3.324, 20.071], [8.094, 1.667, 23.953], [2.751, 9.24, 19.754], [0.131, 4.556, 17.945], [8.812, 2.82, 15.847], [5.328, 7.79, 19.151], [1.093, 9.362, 23.891], [0.882, 6.641, 18.541], [8.094, 0.237, 22.419], [9.659, 10.426, 17.734], [7.902, 5.455, 20.273], [6.104, 0.801, 19.689], [2.844, 2.816, 23.528], [1.92, 8.453, 15.407], [5.871, 3.957, 15.705], [1.381, 9.984, 16.645], [5.006, 2.931, 12.414], [1.414, 1.89, 16.056], [0.532, 4.358, 15.122], [2.921, 2.455, 12.369], [1.145, 10.404, 20.33], [3.387, 3.995, 18.202], [6.542, 7.115, 12.12], [10.48, 2.359, 14.461], [3.279, 4.485, 15.34], [5.074, 9.795, 15.439], [1.23, 8.262, 12.451], [9.325, 5.025, 16.138], [3.177, 6.766, 15.105], [8.24, 1.592, 17.541], [7.204, 8.012, 17.282]]}, "structure_after_r2SCAN": {"cell_angstrom": [10.5, 10.5, 29.0], "elements": "O O Si O Si O O O O O Si Si O O O O O O O Si O O Si O O O O O Si O O O O Si O Si O Si O O Si O O O Si O O O Si O Si Si Si Si Si O O O O O O O O O Si Si Si Si O Si O Si Hf O O O Hf Hf O O O O O O Hf Hf O O O O O O O O O O O O O O O Hf Hf O O Hf Hf O O Hf Hf O O O Hf O O Hf Hf Hf O Hf O O O O O Hf O O Hf Hf O Hf O O O O Hf Hf O O Hf Hf O Rb Sm Sm O O O O O O Sm O O Rb Sm Sm Sm O", "tags": "000100110111100000111011001101010000010101100100101111111100111110000000112212212121222121111221222222112111122221221122112121122211211112121112111111111111111111", "positions_angstrom": [[3.497, 2.172, 6.141], [4.709, 10.22, 8.468], [0.591, 2.062, 8.503], [7.35, 2.509, 9.025], [2.102, 1.363, 6.151], [1.678, 7.81, 5.043], [0.54, 2.181, 10.092], [5.139, 5.324, 13.066], [9.574, 1.588, 8.159], [8.802, 0.886, 10.482], [6.76, 3.899, 9.596], [9.375, 4.854, 11.139], [5.624, 3.652, 10.672], [1.025, 2.388, 5.485], [9.637, 4.157, 6.234], [4.038, 8.484, 5.695], [7.383, 0.137, 8.11], [5.687, 0.768, 6.301], [4.757, 8.733, 10.458], [5.113, 6.618, 12.115], [10.297, 5.747, 10.062], [10.448, 8.305, 8.776], [4.459, 1.048, 9.383], [8.012, 4.589, 10.367], [1.365, 6.654, 7.423], [8.922, 6.267, 7.854], [8.424, 7.602, 10.173], [2.371, 7.814, 9.702], [2.509, 8.99, 5.801], [8.775, 8.804, 12.513], [2.26, 10.498, 5.276], [2.953, 1.21, 9.97], [4.19, 7.248, 8.071], [8.236, 1.189, 8.978], [9.948, 6.637, 5.508], [6.011, 10.142, 7.442], [7.526, 5.428, 5.814], [3.991, 7.519, 9.675], [5.747, 3.474, 6.215], [5.882, 9.734, 12.723], [4.978, 2.168, 6.755], [9.034, 6.064, 12.222], [9.859, 3.401, 11.828], [4.911, 2.234, 8.398], [9.001, 5.64, 6.362], [5.476, 6.863, 16.262], [5.216, 6.1, 6.175], [1.629, 1.094, 7.699], [9.992, 1.678, 11.337], [0.963, 3.523, 7.862], [4.796, 9.896, 11.571], [9.535, 6.948, 9.18], [6.149, 10.54, 14.115], [2.455, 1.079, 11.508], [8.204, 7.423, 11.778], [4.466, 6.29, 10.616], [4.117, 7.607, 12.929], [9.336, 1.105, 12.882], [6.573, 4.87, 8.268], [2.074, 9.091, 7.353], [7.729, 10.255, 14.478], [5.3, 0.758, 10.76], [10.257, 9.781, 14.548], [0.902, 0.74, 11.89], [9.031, 10.112, 13.509], [6.244, 4.941, 6.661], [4.938, 7.596, 6.703], [1.471, 7.997, 8.349], [6.199, 8.6, 6.975], [1.042, 6.544, 5.824], [1.518, 5.007, 5.541], [0.704, 3.779, 6.26], [10.835, 9.445, 19.472], [5.895, 1.59, 13.894], [7.406, 6.382, 21.858], [10.906, 3.859, 21.668], [7.59, 3.7, 19.398], [9.156, 5.267, 22.15], [9.152, 9.146, 23.604], [3.912, 6.895, 19.12], [7.406, 3.858, 21.666], [10.542, 6.52, 17.506], [3.906, 6.382, 21.86], [9.592, 2.805, 18.985], [5.655, 5.268, 22.15], [2.154, 0.02, 22.136], [9.159, 6.707, 23.67], [7.406, 2.123, 18.091], [10.905, 1.139, 21.85], [1.936, 8.308, 18.53], [9.63, 7.942, 19.534], [2.441, 2.371, 19.545], [5.638, 4.815, 19.937], [5.653, 9.147, 23.608], [5.656, 6.706, 23.673], [1.929, 5.22, 20.01], [7.403, 9.11, 21.654], [5.654, 3.893, 23.619], [10.906, 6.385, 21.848], [5.653, 1.451, 23.665], [10.906, 9.113, 21.652], [7.406, 7.857, 23.24], [5.22, 5.784, 18.028], [5.475, 10.121, 20.011], [3.906, 9.108, 21.654], [8.348, 6.788, 18.547], [11.356, 3.484, 19.575], [3.277, 5.629, 16.95], [9.144, 0.148, 19.916], [2.154, 5.267, 22.149], [10.906, 7.855, 23.235], [2.156, 3.894, 23.621], [2.155, 1.451, 23.667], [6.036, 2.2, 20.05], [3.906, 7.856, 23.241], [3.904, 1.134, 21.848], [3.289, 10.281, 12.108], [6.222, 8.732, 16.868], [10.905, 2.601, 23.248], [7.405, 2.6, 23.246], [4.402, 9.374, 17.709], [2.96, 3.466, 16.363], [9.154, 3.893, 23.622], [10.025, 6.65, 14.711], [3.904, 3.858, 21.665], [7.287, 5.01, 17.837], [7.389, 10.129, 17.673], [5.654, 0.018, 22.134], [2.15, 6.706, 23.67], [7.405, 1.134, 21.852], [10.144, 8.027, 15.96], [4.325, 3.076, 19.809], [9.155, 1.451, 23.668], [3.796, 8.896, 19.57], [1.3, 4.155, 17.703], [9.687, 2.634, 15.584], [6.476, 7.46, 18.685], [2.154, 9.146, 23.607], [1.997, 6.288, 18.314], [9.155, 0.021, 22.135], [10.728, 9.957, 17.409], [8.917, 5.234, 19.931], [7.146, 0.516, 19.404], [3.905, 2.6, 23.244], [2.034, 7.948, 15.5], [6.964, 3.768, 15.284], [2.492, 9.819, 16.585], [4.836, 3.123, 12.686], [2.231, 1.567, 15.911], [1.587, 4.12, 14.945], [2.743, 2.355, 12.44], [2.232, 10.189, 20.047], [4.454, 3.672, 17.912], [6.646, 7.185, 12.044], [11.376, 2.065, 14.132], [4.25, 3.826, 15.018], [5.355, 9.752, 15.3], [1.285, 8.101, 12.498], [10.299, 4.766, 15.997], [3.754, 6.43, 14.802], [9.244, 1.256, 17.188], [8.238, 7.824, 16.688]]}, "notes_on_the_results": {"known_limit": "Where our DFT code holds a lanthanide's 4f shell in the core, it uses pslibrary's PAW files with an added f projector. That projector was set by agreement with VASP, so a repeat in VASP isn't wholly independent. "}, "run_times": ["melt and quench of 2 cells with the learned potential PET-MAD, 64 runs (162 atoms): 2,104 to 6,999 s each on 4 vCPUs (AMD EPYC, Intel Xeon).", "r²SCAN relaxation in our DFT code, 127 runs (162 atoms): 196 to 1,359 s each on 16 vCPUs (AMD EPYC, Intel Xeon).", "HSE06 single point in our DFT code, 4 runs (162 atoms): 490 to 1,117 s each on 16 vCPUs (AMD EPYC, Intel Xeon)."]}